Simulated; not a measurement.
{"formula": "Cm2PoO2", "space_group": "I4/mmm", "property": "band gap", "method": {"name": "HSE06, without phonons or spin–orbit coupling", "program": "dft", "known_error": "We have no test on such magnets, and in our tests on four magnetic dioxides of actinides HSE06 missed the measured gap by 0.3 eV on average."}, "notes": ["Whether the gap is direct is judged in the zone of the magnetic cell, which is twice as large as the crystal's primitive cell and folds its bands.", "Spin–orbit coupling, which is left out, may narrow or close this gap.", "In our tests on 27 insulators with polonium, it took 0.7 eV off the gap in the median, and up to 1.5.", "HSE06 with spin–orbit coupling isn't set up here for magnets.", "The remaining notes are on the crystal's structure and ground state.", "Rough estimates, from structures that learned potentials relaxed, put some other structures of this formula higher, and DFT didn't calculate them.", "Nearly all the compounds of Cm and Po from which the hull is built are copies of like elements' compounds, so a missing competing phase is likelier than usual.", "The ground state's two gaps alone don't show whether spin–orbit coupling has inverted the bands.", "r²SCAN can choose the wrong magnetic order, or give one to a crystal that really has none."], "caution": "The crystal's structure or ground state is in some doubt; see the notes after the results.", "values": {"band_gap_eV": 1.37, "gap_type": "indirect", "least_direct_gap_eV": 1.86, "band_gap_with_spin_orbit_eV": null}, "structure": {"cell": {"a": 4.045, "c": 12.941}, "sites": [["Cm", "4e", 0, 0, 0.3388], ["Po", "2a", 0, 0, 0], ["O", "4d", 0, 0.5, 0.25]], "relaxed_in": "r²SCAN", "starting_structure": "a guess, made by putting other elements into another crystal's structure, with its cell estimated from like compounds, by learned potentials and a fit to DFT's volumes"}, "ground_state": {"method": "r²SCAN", "program": "dft", "energy_above_hull_meV_per_atom": 0, "band_gap_eV": 1.15, "band_gap_with_spin_orbit_eV": 0.69, "magnetic_order": "antiferromagnetic"}, "notes_on_the_results": {"notes": ["The remaining notes are on the crystal's structure and ground state.", "In rougher runs, whose k-points may differ, another magnetic order lies only 2.8 meV per Cm above the one that is given, and has a gap in r²SCAN that is about 0.4 eV wider."]}, "run_times": {"this_property": ["HSE06 single point with band energies (10 atoms, 36 k-points, bands at 3 k-points, spin-polarised): 1.8 min on 16 vCPUs (Intel Xeon).", "PBEsol+U single point (10 atoms, 16 k-points, spin-polarised): 9 s on 4 vCPUs (Intel Xeon).", "HSE06 single point (10 atoms, 36 k-points, spin-polarised): 38 s on 16 vCPUs (AMD EPYC).", "Together these used 40 vCPU-minutes."]}}